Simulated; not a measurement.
{"property": "adsorption energy", "adsorbate": "InMe3", "adsorbate_name": "trimethylindium", "adsorbate_formula": "C3H9In", "surface": "a free monolayer of h-BN", "series": ["Adsorption of the compounds MMe3 on a free monolayer of h-BN, changing the central atom M", "Adsorption of InMe3 on layered materials, changing the material"], "definition": "The energy of the slab with one adsorbate, less those of the relaxed clean slab and the free adsorbate, so that a negative one means binding. It has no zero-point, thermal or spin–orbit term.", "method": "Plane-wave PAW DFT in our DFT code, with a dipole correction and Gaussian smearing of 0.01 eV, extrapolated to none. r²SCAN+rVV10 relaxed the slabs at a cutoff of 570 eV with the Γ point. rev-vdW-DF2, RPBE-D3, HSE06-D3 and ωB97M-V are self-consistent single points on those structures, at 510 eV (570 for ωB97M-V). D3 is the dftd3 library's, with zero damping for RPBE and Becke–Johnson damping for HSE06. VASP 6.6.1 repeated the main single points at 600 eV, from two starts of the spins and with a free moment. The free adsorbate is in a box, at Γ, relaxed from a conformer that the learned potential OrbMol chose. Our DFT code's cutoffs are the middle of a smooth edge, and its single points have its search for lower electronic states. The slab's runs have no spin, and that with the adsorbate was tested for a magnetic state.", "slab": "The sheet has the bulk crystal's lattice, and one atom is held so that it can't drift. Its cell has 25 B and 25 N, and one adsorbate on one side, which is 0.74 per nm².", "search": "The learned potential PET-MAD with D3 and another learned potential proposed poses from 240 starts and 48 further moves. DFT took a few steps in 10 trials, and went on to relax 3. The search was for the whole molecule, and didn't look for its reactions, whose products may lie much lower. Starts were put in contact, so a barrier may lie between the gas and a structure here.", "known_errors": "Against 9 measured energies of hydrocarbons, N₂ and CO on graphite or graphene, r²SCAN+rVV10 passed our check. It missed them by 0.01 eV on average (3% of their mean), and changes between like cases by 0.02 eV (7%). The other methods' errors in the energies were 6% in rev-vdW-DF2 and 6% in RPBE-D3. None of those adsorbates had In, so this case counts as unchecked. In 76 adsorptions of molecules on silicon and, less often, its oxide and nitride, mostly weak ones, the mean differences from our values corrected to CCSD(T) were 8% (0.05 eV) for r²SCAN+rVV10, 10% for rev-vdW-DF2, 12% for ωB97M-V, 15% for RPBE-D3 and 17% for HSE06-D3. In 70 random cases, two searches that were at least as thorough as this one differed by over 0.05 eV in five (by up to 1.2 eV, or about 50%), and in a sixth only one of them found a minimum with the molecule whole. So a lower structure is missed in a few per cent or more. In 25 cases, 1.3 to 2 times the area moved the energy by 0.02 eV on average (1%), and 0.19 at most. In 27 cases on nine crystalline faces, a slab half as thick again moved it by 0.01 eV on average (1%) and 0.08 at most, but on rutile TiO₂(110) the thickness moved it by up to 0.3 eV (12%).", "adsorption_energy_eV": {"r²SCAN+rVV10": -0.61, "rev-vdW-DF2": -0.52, "RPBE-D3": -0.48, "HSE06-D3": -0.61, "ωB97M-V": -0.68, "r²SCAN+rVV10 in VASP": -0.61}, "agreement": "The 5 functionals agree on the sign. They span 0.20 eV, or 33% of r²SCAN+rVV10's value.", "log10_of_the_desorption_rate_per_s": {"about": "Only an estimate, which takes the binding energy for the barrier. Its prefactor of 1e16 per second is assumed, and could be off by two or three powers of ten. Each 0.1 eV of error in the energy is about another, and r²SCAN+rVV10 mostly binds too strongly, so the true rate is probably higher, and may lie outside the range. A reaction may come first.", "150 °C": {"r²SCAN+rVV10": 9, "range_over_the_functionals": [8, 10]}, "300 °C": {"r²SCAN+rVV10": 11, "range_over_the_functionals": [10, 12]}}, "in_r²SCAN+rVV10": {"geometry": {"about": "A bond here is a distance within 0.4 Å of the sum of two covalent radii, or 0.3 Å with H.", "binding": "No atom of it is within bonding distance of the surface, and it has no ordinary hydrogen bond.", "pair_that_comes_nearest_to_a_bond_ang": {"adsorbate In to surface N": 2.93}, "height_of_its_lowest_In_over_the_outermost_B_and_N_ang": 3.04, "largest_move_in_the_slab_but_for_H_ang": {"N": 0.08}, "shortest_distance_to_its_periodic_images_ang": 7.76}, "parts_of_the_energy_eV": {"straining_the_slab": 0.04, "straining_the_adsorbate": 0.04, "joining_the_two_in_those_shapes": -0.69}, "rVV10's_term_within_the_whole_eV": -0.33, "bader_charges_e": {"net_on_the_adsorbate's_atoms": -0.02}, "dipole_of_the_free_adsorbate_debye": 0.01, "shift_of_the_vacuum_level_on_adsorption_eV": 0.19, "structure": {"about": "In Å, from the slab's nearest atom, with z along the outward normal.", "cell_ang": [[12.503, 0.0, 0.0], [-6.251, 10.828, 0.0], [0.0, 0.0, 21.0]], "adsorbate": ["In 0.00 0.00 2.93", "C -2.15 0.24 3.13", "H -2.51 1.15 2.64", "H -2.38 0.34 4.20", "H -2.70 -0.61 2.74", "C 0.86 -1.99 3.13", "H 0.26 -2.75 2.64", "H 0.90 -2.23 4.20", "H 1.88 -2.04 2.74", "C 1.29 1.74 3.13", "H 2.25 1.59 2.64", "H 0.82 2.64 2.74", "H 1.48 1.89 4.20"], "nearest_atoms_of_the_slab": ["N 0.00 0.00 0.00", "N 1.25 -2.17 -0.14", "N 1.25 2.17 -0.15", "N -2.50 0.00 -0.15", "B -2.50 -1.44 -0.12", "B 2.50 -1.44 -0.12", "B 0.00 2.89 -0.12", "B 1.26 0.73 -0.09", "B -1.26 0.72 -0.09", "B 0.00 -1.45 -0.08", "B 1.25 -3.61 -0.13", "B 2.50 2.89 -0.13", "B -3.75 0.72 -0.13", "N 2.50 0.00 -0.11", "N -1.25 -2.17 -0.10", "N -1.25 2.17 -0.11", "N 3.75 2.17 -0.12", "N 0.00 -4.33 -0.12", "N -3.75 2.17 -0.12", "B 3.75 0.72 -0.11", "B -1.25 -3.61 -0.11", "B -2.50 2.89 -0.11", "N -3.75 -2.17 -0.12", "N 3.75 -2.17 -0.12", "N 0.00 4.33 -0.12", "N 2.50 -4.33 -0.12", "N 2.50 4.33 -0.12", "N -5.00 0.00 -0.12"]}}, "orbital_levels_from_the_vacuum_eV": {"about": "A thin slab's edges differ from a thick crystal's, and may be those of either face. An empty level within 1.2 eV of the vacuum is left out.", "r²SCAN+rVV10": {"clean_slab_over_the_whole_zone": {"highest_filled": -6.03}, "free_adsorbate": {"highest_filled": -6.04, "lowest_empty": -1.29}, "clean_slab_on_the_mesh": {"highest_filled": -6.44}, "with_the_adsorbate_on_the_mesh": {"highest_filled": -6.01, "shares_of_those_on_the_adsorbate": [0.97]}}, "HSE06": {"clean_slab_over_the_whole_zone": {"highest_filled": -6.57}, "free_adsorbate": {"highest_filled": -6.61, "lowest_empty": -1.21}, "clean_slab_on_the_mesh": {"highest_filled": -7.0}, "with_the_adsorbate_on_the_mesh": {"highest_filled": -6.53, "shares_of_those_on_the_adsorbate": [0.98]}}}, "runs_below": "They are those on the slab with its adsorbate, and any that ran out of memory. The references' had like inputs, and are left out with their warnings. The first steps were stopped after six on purpose, which our DFT code can call a failure.", "run_times": ["relaxations with a learned potential, and not DFT (63 atoms): 31 s on one shared H100.", "search for poses with the learned potential PET-MAD-S 1.6.0 and D3 (63 atoms): 738 s on 16 vCPUs (AMD EPYC).", "r²SCAN+rVV10 first steps from several poses in our DFT code, 3 runs (63 atoms): 102 to 286 s each on 8 vCPUs (AMD EPYC, Intel Xeon).", "r²SCAN+rVV10 relaxation in our DFT code, 2 runs (63 atoms): 90 to 156 s each on 8 vCPUs (AMD EPYC).", "r²SCAN+rVV10 single point in our DFT code (63 atoms): 103 s on 8 vCPUs (AMD EPYC).", "rev-vdW-DF2 and RPBE single points in our DFT code (63 atoms): 28 s on 8 vCPUs (AMD EPYC).", "HSE06 single point in our DFT code (63 atoms): 16 s on one H200.", "ωB97M-V single point in our DFT code (63 atoms): 22 s on one H200."]}